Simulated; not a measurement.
{"formula": "NaBa2OsO6", "space_group": "Fm-3m", "property": "surface energy and work function", "of": {"face": "(1 1 1)", "terminations": ["Ba, with 3 O at 0.11 Å beneath it as cut", "Na, with Ba at 1.20 Å beneath it as cut"]}, "method": {"name": "r²SCAN on a slab", "program": "dft", "known_error": "In our r²SCAN tests on four faces of Fe and Ni, work functions were 0.25 to 1.0 eV too low, and Fe's mean surface energy matched measurement; other magnets' are untested."}, "notes": ["The slab was started in the crystal's magnetic order, and no other was tried at the face.", "The surface stress is rough: in our test on one face of a metal, it went from 0.8 to 1.9 N/m with the mesh and the thickness.", "The moments are sizes, for each element's outermost atoms, however deep those lie. Each is within a sphere whose radius is about 0.4 of its atom's shortest bond, so a change in that bond at the face changes the value by that alone.", "The cut breaks 20.2 Ba–O (2.93 Å) and 10.1 Na–O (2.26 Å) bonds per nm², for the two new faces together.", "The slab's two sides differ, so its energy and stress are their means, and any pair of numbers is in the order of the terminations.", "The slab is bare and stoichiometric. A learned potential (PET-OMat) chose its cut and starting positions, from which r²SCAN relaxed it, with its middle held. A reconstruction may have been missed, and no other thickness was tried.", "The values leave out spin–orbit coupling.", "The remaining notes are on the crystal's structure and ground state.", "Without a U, r²SCAN can turn an insulating oxide or halide with moments into a metal.", "The magnetic orders were compared without spin–orbit coupling, which is strong on Os, and can change which is lowest.", "r²SCAN can give a metal moments that are too large, or that the real one lacks, and can choose the wrong order."], "caution": "The crystal's structure or ground state is in some doubt; see the notes after the results.", "structure": {"cell": {"a": 8.278}, "sites": [["Na", "4a", 0, 0, 0], ["Ba", "8c", 0.25, 0.25, 0.25], ["Os", "4b", 0.5, 0.5, 0.5], ["O", "24e", 0.2728, 0, 0]], "relaxed_in": "r²SCAN", "starting_structure": "a measured one from the Crystallography Open Database", "slab": {"atoms": 30, "thickness_A": 14.3, "surface_cell": {"a": 5.85, "b": 5.85, "gamma": 120.0}}}, "values": {"mean_surface_energy_J_per_m2": 0.78, "work_function_eV": [3.68, 1.46], "mean_tensile_surface_stress_averaged_over_directions_N_per_m": 0.7, "outer_atoms_move_out_from_slab_middle_A": [{"Ba": -0.19}, {"Na": -0.11}], "moment_within_spheres_of_topmost_atoms_μB": [{"Os": 0.19}, {"Os": 0.64}], "their_moment_within_spheres_in_the_crystal_μB": [{"Os": 0.44}, {"Os": 0.44}]}, "ground_state": {"method": "r²SCAN", "program": "dft", "energy_above_hull_meV_per_atom": 0, "magnetic_order": "ferromagnetic"}, "notes_on_the_results": {"notes": ["Another cut of this face gives 0.74 J/m².", "The remaining notes are on the crystal's structure and ground state.", "The Os ions lie on a symmetry axis and, by a rough count from the net moment, may have their d level partly filled. Uniform strains that split it led to no clearly lower state, but no run started from a Jahn–Teller distortion that alternates from ion to ion. So r²SCAN could have missed a gap that needs such a distortion, or an order of the orbitals or charges."]}, "run_times": {"this_property": ["The learned potential PET-OMat, first guess at the structure, which DFT may not use (10 atoms): 10 s on 4 vCPUs (AMD EPYC).", "The learned potential PET-OMat, screening and relaxations of candidate slabs, 3 runs (at most 96 atoms): from 1.7 min (1 face) to 3.3 min (7 faces) on 16 vCPUs, summing to 7.1 min.", "r²SCAN relaxation in a fixed cell, 6 runs (spin-polarised, cell with vacuum): from 48 s (30 atoms, 49 k-points, 6 steps) to 2.7 min (60 atoms, 25 k-points, 6 steps) on 16 vCPUs (AMD EPYC), summing to 11 min.", "r²SCAN single point, 11 runs (spin-polarised): from 30 s (10 atoms, 1,400 k-points) to 3.2 min (60 atoms, 49 k-points, cell with vacuum) on 16 vCPUs (AMD EPYC), summing to 18 min.", "Together these used 9.6 vCPU-hours.", "These runs were for 6 cuts of its faces together."]}}